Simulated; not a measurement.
{"formula": "Th3Bi2N2", "space_group": "C2/m", "property": "relaxed structure and formation energy", "method": {"name": "r²SCAN+rVV10", "program": "our DFT code"}, "notes": ["A learned potential took the relaxation's first steps, and DFT finished it. No distortion of lower symmetry was looked for, except any that an order of spins or orbitals brings, so the crystal may be unstable against one.", "The values with spin–orbit coupling rest on a further run, with no atom moved. All the others leave it out. In our tests on ThN and ThTe, the coupling raised the formation energy by 0.01 eV per atom in our DFT code, but by 0.06 and 0.03 in VASP.", "The hull is built from a list of measured and predicted phases of these elements, in the same method. Most of those were relaxed by a learned potential and then loosely by DFT, which in a few left the potential's cell as it was.", "In our tests the cohesive energies of Th to Cm missed by up to 1 eV per atom.", "Without spin–orbit coupling, which lowers free atoms of Tl, Pb, Bi and Po, the cohesive energy is too high.", "A label such as Th1 counts that element's sites, in the structure's order.", "The formation energy is relative to fcc Th, rhombohedral Bi and N₂ molecules.", "Our list of phases has no other structure of this formula, so none was compared.", "Thorium has no stable isotope, so this crystal is radioactive."], "caution": "Some of these results are doubtful; see the notes after them.", "structure": {"cell": {"a": 12.863, "b": 4.19, "c": 7.858, "beta": 123.09}, "sites": [["Th", "2a", 0, 0, 0], ["Th", "4i", 0.1951, 0, 0.7717], ["Bi", "4i", 0.4274, 0, 0.6432], ["N", "4i", 0.2041, 0, 0.076]], "relaxed_in": "r²SCAN+rVV10", "before_relaxation": {"source": "a calculated one from the Alexandria database", "space_group": "C2/m", "cell": {"a": 12.928, "b": 4.199, "c": 7.939, "beta": 122.98}, "sites": [["Th", "2a", 0, 0, 0], ["Th", "4i", 0.1961, 0, 0.7747], ["Bi", "4i", 0.4277, 0, 0.641], ["N", "4i", 0.2037, 0, 0.0752]]}}, "values": {"formation_energy_eV_per_atom": -1.513, "energy_above_hull_meV_per_atom": 0, "cohesive_energy_eV_per_atom": 6.33, "band_gap_eV": 0.0, "states_at_fermi_level_per_eV_per_atom": 0.03, "unenhanced_sommerfeld_coefficient_mJ_per_K2_per_mol_of_atoms": 0.06, "density_g_per_cm3": 10.69, "volume_Å3_per_atom": 25.34, "magnetic_order": "none", "formation_energy_with_spin_orbit_eV_per_atom": -1.511, "band_gap_with_spin_orbit_eV": 0.0, "states_at_fermi_level_with_spin_orbit_per_eV_per_atom": 0.06, "dimensions_of_bonding": 3, "is_polar": false, "nearest_neighbours_Å": {"Th–N": 2.33, "Th–Bi": 3.2}, "neighbours": {"Th1": "2 N at 2.35 Å (180° apart), 4 Bi at 3.20 Å and 6 Th (2 at 3.80 and 4 at 3.91 Å)", "Th2": "3 N (1 at 2.33 and 2 at 2.41 Å), 5 Bi (2 at 3.45, 1 at 3.64 and 2 at 3.67 Å) and 5 Th (2 at 3.70, 1 at 3.80 and 2 at 3.91 Å)", "Bi": "7 Th at 3.20 to 3.67 Å and 1 Bi at 3.63 Å", "N": "4 Th (1 at 2.33, 1 at 2.35 and 2 at 2.41 Å) [NTh₄ tetrahedron, angles 103 to 121°]"}, "lowest_mixture_of_other_formulas": [{"formula": "Th4Bi3N2", "space_group": "C2/m", "share_of_atoms": 0.643, "formation_energy_eV_per_atom": -1.326, "structure_is_from": "OQMD"}, {"formula": "BiTh2N2", "space_group": "I4/mmm", "share_of_atoms": 0.357, "formation_energy_eV_per_atom": -1.753, "structure_is_from": "the Materials Project"}], "energy_above_that_mixture_meV_per_atom": -34}, "notes_on_the_results": {"notes": ["The states at the Fermi level are averaged over about 0.1 eV. Its bands overlap so little that this average may be what gives it most of them, so they and the Sommerfeld coefficient are only rough.", "Through its 2 N, Th1 shares corners with 6 Th (Th–N–Th 108 to 110°). Through its 3 N, Th2 shares edges with 2 Th, and corners with 5 Th (Th–N–Th 108 to 121°). That count leaves out Bi.", "The relaxed crystal is itself among the listed phases, one from Alexandria.", "No lower state came from starting with parallel spins.", "It has no gap, as the valence and conduction bands overlap, by at least 0.12 eV.", "With spin–orbit coupling it has no gap, as the valence and conduction bands overlap by at least 0.26 eV. Without it there is none, as they overlap by at least 0.12 eV. The two overlaps come from different k-points, so a change in them needn't all be the coupling's.", "Its bands, in r²SCAN+rVV10, touch or overlap only slightly, and that functional can close a real gap."], "on_the_method": {"known_error": "On compounds with a large volume per atom in our tests, it missed measured formation enthalpies by 0.06 eV per atom and volumes by 1.7% on average. Its competing phases and elements may have used any of our builds. Put on one zero, their energies agreed within 0.13 meV per atom in nine of ten, but about one magnetic run in fifty ended in another state."}}, "run_times": {"relaxation_and_ground_state": ["The learned potential PET-MAD, first guess at the structure, which DFT may not use (7 atoms): 10 s on 4 vCPUs (AMD EPYC).", "Our DFT code, r²SCAN+rVV10 single point, 2 runs (7 atoms): 11 s (200 k-points, light settings) and 17 s (60 k-points, spin-polarised) on 4 vCPUs (AMD EPYC).", "Our DFT code, r²SCAN+rVV10 single point, 3 runs (7 atoms): from 7 s (200 k-points, spin-polarised, light settings) to 14 s (540 k-points) on 16 vCPUs, summing to 32 s.", "Our DFT code, r²SCAN+rVV10 relaxation (7 atoms, 225 k-points, 6 steps): 13 s on 16 vCPUs (AMD EPYC).", "Our DFT code, r²SCAN+rVV10 single point with band energies, 2 runs (7 atoms, 240 k-points): 10 s (bands at 377 k-points) and 48 s (bands at 1,215 k-points) on 16 vCPUs.", "Our DFT code, r²SCAN+rVV10 single point with band energies (7 atoms, 240 k-points, bands at 22 k-points): 19 s on 4 vCPUs (AMD EPYC).", "Our DFT code, r²SCAN+rVV10 single point with density of states (7 atoms, 108 k-points, 864-point k-mesh for the density of states): 10 s on 16 vCPUs (AMD EPYC).", "Our DFT code, r²SCAN+rVV10+SOC single point with density of states (7 atoms, 108 k-points, 864-point k-mesh for the density of states): 32 s on 16 vCPUs (AMD EPYC).", "Our DFT code, r²SCAN+rVV10+SOC single point with band energies (7 atoms, 108 k-points, bands at 13 k-points): 12 s on 16 vCPUs (AMD EPYC).", "Together these used 46 vCPU-minutes."]}}